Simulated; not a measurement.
{"formula": "Ca2InNbO6", "space_group": "P2_1/c", "property": "relaxed structure and ground state", "method": {"name": "LDA", "program": "dft", "in_general": "The crystal is relaxed with density functional theory in a plane-wave PAW code, using LDA, the local density approximation, with spin. DFT starts from a learned potential's guess (PET-MAD or PET-OMat) where that lies near the starting structure, and from the starting structure too where the guess goes far. A few collinear magnetic orders are tried wherever a moment survives, and the relaxation keeps the starting symmetry unless such an order lowers it. All this is at 0 K, for perfectly ordered crystals, without zero-point energy, spin–orbit coupling, a Hubbard U or long-range dispersion forces.", "caveats": ["Its PAW files were made for PBE, and in tests two programs' LDA formation energies typically differed by 0.01 eV per atom, and by 0.02 in oxides."]}, "values": {"volume_Å3_per_atom": 11.99, "density_g_per_cm3": 5.32, "formation_energy_eV_per_atom": -2.982, "band_gap_eV": 3.59, "least_direct_gap_eV": 3.79, "magnetic_order": "none"}, "structure": {"cell": {"a": 5.428, "b": 5.661, "c": 9.527, "beta": 125.01}, "sites": [["Ca", "4e", 0.2631, -0.0583, 0.7467], ["In", "2a", 0, 0, 0], ["Nb", "2d", 0.5, 0, 0.5], ["O", "4e", 0.1495, -0.0436, 0.2607], ["O", "4e", 0.2595, 0.1888, 0.5534], ["O", "4e", 0.3788, 0.7116, 0.5632]], "relaxed_in": "LDA", "starting_structure": "a measured one from the Crystallography Open Database", "before_relaxation": {"space_group": "P2_1/c", "cell": {"a": 5.528, "b": 5.711, "c": 9.666, "beta": 124.89}, "sites": [["Ca", "4e", 0.25, 0, 0.75], ["In", "2a", 0, 0, 0], ["Nb", "2d", 0.5, 0, 0.5], ["O", "4e", 0.1573, 0, 0.2613], ["O", "4e", 0.2613, 0.1867, 0.552], ["O", "4e", 0.3653, 0.7093, 0.552]]}}, "measured": ["The calculation began from the structure of COD 1533610 (Journal of Solid State Chemistry 177 979 2004)."], "notes_on_the_results": {"notes": ["Relaxed Ca₂InNbO₆: space group P2_1/c, 20 atoms in the primitive cell, 11.99 Å³ per atom, 5.32 g/cm³", "Neighbours: Ca has 8 O at 2.27 to 2.84 Å [1 more O at 3.28 Å]. In has 6 O (2 at 2.13, 2 at 2.14 and 2 at 2.15 Å) [InO₆ octahedron, angles 87 to 93°]. Nb has 6 O (2 at 1.97 and 4 at 1.98 Å) [NbO₆ octahedron]. O1 has 1 Nb at 1.98 Å, 1 In at 2.14 Å and 2 Ca at 2.27 and 2.36 Å. O2 has 1 Nb at 1.97 Å, 1 In at 2.13 Å and 3 Ca (1 at 2.30, 1 at 2.59 and 1 at 2.73 Å). O3 has 1 Nb at 1.98 Å, 1 In at 2.15 Å and 3 Ca (1 at 2.31, 1 at 2.53 and 1 at 2.84 Å). The shortest Ca–In distance is 3.16 Å, Ca–Nb 3.19 Å, Ca–Ca 3.80 Å and In–Nb 3.90 Å.", "DFT ends in this structure both from the starting structure and from a learned potential's guess.", "Formation energy: −2.982 eV per atom, from fcc Ca (space group Fm-3m), tetragonal In (space group I4/mmm), bcc Nb (space group Im-3m) and O₂ molecules.", "Magnetism: no moments survive from a start with parallel spins.", "Band gap (LDA): 3.59 eV, indirect, from a point near k = (0.25, 0.32, −0.13) to Γ. The least direct gap is 3.79 eV, at a point near k = (0.06, 0, 0.01). Here k is in the reciprocal axes of the conventional cell."]}, "run_times": {"this_calculation": ["The learned potential PET-MAD, first guess at the structure, which DFT may not use (20 atoms): 15 s on 4 vCPUs (AMD EPYC).", "LDA single point, 3 runs (20 atoms): from 22 s (168 k-points) to 37 s (36 k-points, spin-polarised) on 4 vCPUs (Intel Xeon), summing to 95 s.", "LDA relaxation, 2 runs (20 atoms): 42 s (36 k-points, 6 steps) and 44 s (24 k-points, 7 steps) on 4 vCPUs (Intel Xeon).", "LDA single point with band energies (20 atoms, 36 k-points, bands at 92 k-points): 9 s on 16 vCPUs (Intel Xeon).", "LDA single point with band energies, 2 runs (20 atoms, 36 k-points, bands at 27 k-points): 15 to 25 s each on 4 vCPUs (Intel Xeon).", "Together these used 18 vCPU-minutes."]}}